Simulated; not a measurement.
{"formula": "Y3RhIr2In3", "space_group": "P-62m", "property": "relaxed structure and formation energy", "method": {"name": "r²SCAN", "program": "dft", "known_error": "On alloys and other crystals with few anions or none in our tests, it missed measured formation enthalpies by 0.05 eV per atom and volumes by 1.5% on average. Its competing phases and elements may have used any of our builds. Put on one zero, their energies agreed within 0.13 meV per atom in nine of ten, but about one magnetic run in fifty ended in another state."}, "notes": ["A learned potential took the relaxation's first steps, and DFT finished it. No distortion of lower symmetry was looked for, except any that an order of spins or orbitals brings, so the crystal may be unstable against one.", "The values with spin–orbit coupling rest on a further run, with no atom moved. All the others leave it out.", "The hull is built from a list of measured and predicted phases of these elements, in the same method. Most of those were relaxed by a learned potential and then loosely by DFT, which in a few left the potential's cell as it was.", "In our tests the cohesive energies of 22 transition metals missed by 0.4 eV per atom on average, and a compound carries its elements' errors in proportion.", "The states at the Fermi level are averaged over about 0.1 eV.", "The formation energy is relative to hcp Y (ferromagnetic in r²SCAN, unlike the real metal; the moments lower that metal by about 40 meV per Y atom), fcc Rh, fcc Ir and tetragonal In.", "Our list of phases has no other structure of this formula, so none was compared."], "structure": {"cell": {"a": 7.492, "c": 3.913}, "sites": [["Y", "3f", 0.4094, 0, 0], ["Rh", "1a", 0, 0, 0], ["Ir", "2d", "1/3", "2/3", 0.5], ["In", "3g", 0.7457, 0, 0.5]], "relaxed_in": "r²SCAN", "before_relaxation": {"source": "a calculated one from the Open Quantum Materials Database", "space_group": "P-62m", "cell": {"a": 7.547, "c": 3.92}, "sites": [["Y", "3f", 0.4066, 0, 0], ["Rh", "1a", 0, 0, 0], ["Ir", "2d", "1/3", "2/3", 0.5], ["In", "3g", 0.7429, 0, 0.5]]}}, "values": {"formation_energy_eV_per_atom": -0.825, "energy_above_hull_meV_per_atom": 0, "cohesive_energy_eV_per_atom": 5.19, "band_gap_eV": 0.0, "states_at_fermi_level_per_eV_per_atom": 0.61, "unenhanced_sommerfeld_coefficient_mJ_per_K2_per_mol_of_atoms": 1.44, "density_g_per_cm3": 9.59, "volume_Å3_per_atom": 21.13, "magnetic_order": "none", "formation_energy_with_spin_orbit_eV_per_atom": -0.816, "band_gap_with_spin_orbit_eV": 0.0, "states_at_fermi_level_with_spin_orbit_per_eV_per_atom": 0.6, "dimensions_of_bonding": 3, "is_polar": false, "nearest_neighbours_Å": {"Rh–In": 2.73, "Ir–In": 2.84, "Y–Ir": 2.99}, "neighbours": {"Y": "4 Ir at 2.99 Å, 1 Rh at 3.07 Å and 6 In (2 at 3.19 and 4 at 3.32 Å)", "Rh": "6 In at 2.73 Å and 3 Y at 3.07 Å", "Ir": "3 In at 2.84 Å and 6 Y at 2.99 Å", "In": "2 Rh at 2.73 Å, 2 Ir at 2.84 Å, 6 Y (2 at 3.19 and 4 at 3.32 Å) and 2 In at 3.30 Å"}, "shortest_distances_of_other_pairs_Å": {"Y–Y": 3.91, "Rh–Rh": 3.91, "Ir–Ir": 3.91}, "lowest_mixture_of_other_formulas": [{"formula": "YIrIn", "space_group": "P-62m", "share_of_atoms": 0.667, "formation_energy_eV_per_atom": -0.803, "structure_is_by_analogy": true}, {"formula": "YRhIn", "space_group": "Pnma", "share_of_atoms": 0.333, "formation_energy_eV_per_atom": -0.839, "structure_is_by_analogy": true}], "energy_above_that_mixture_meV_per_atom": -10}, "notes_on_the_results": {"notes": ["The relaxed crystal is itself among the listed phases, one from OQMD.", "No lower state came from starting with parallel spins."]}, "run_times": {"relaxation_and_ground_state": ["The learned potential PET-MAD, first guess at the structure, which DFT may not use (9 atoms): 11 s on 4 vCPUs (Intel Xeon).", "r²SCAN single point, 5 runs (9 atoms): from 10 s (225 k-points, light settings) to 20 s (637 k-points) on 4 vCPUs (AMD EPYC), summing to 82 s.", "r²SCAN relaxation (9 atoms, 250 k-points, 5 steps): 20 s on 4 vCPUs (AMD EPYC).", "r²SCAN relaxation (9 atoms, 637 k-points, 5 steps): 16 s on 16 vCPUs (AMD EPYC).", "r²SCAN single point with band energies (9 atoms, 270 k-points, bands at 128 k-points): 12 s on 16 vCPUs (AMD EPYC).", "r²SCAN single point with density of states (9 atoms, 128 k-points, 1,024-point k-mesh for the density of states): 23 s on 4 vCPUs (AMD EPYC).", "r²SCAN+SOC single point with density of states (9 atoms, 128 k-points, 1,024-point k-mesh for the density of states): 22 s on 16 vCPUs (AMD EPYC).", "Together these used 22 vCPU-minutes."]}}